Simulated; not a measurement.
{"formula": "Sr2ZnSbAs", "space_group": "Cmc2_1", "property": "spin–orbit splittings at the band edges", "method": {"name": "r²SCAN with spin–orbit coupling", "program": "dft", "known_error": "In our tests on 11 semiconductors with no atom heavier than tellurium, r²SCAN's split-off energies were typically 5% under the measured ones (in Carrier and Wei, arXiv:cond-mat/0403409), while its gaps are usually too narrow, and its spin splittings have had only one test against measurement (Sakano et al., arXiv:1205.3005)."}, "notes": ["The bands, and so the gap, were made self-consistent with spin–orbit coupling, with no atom moved.", "Coordinates of k are in the reciprocal axes of the conventional cell."], "caution": "Some of these results are doubtful; see the notes after them.", "structure": {"cell": {"a": 4.412, "b": 18.491, "c": 7.268}, "sites": [["Sr", "4a", 0, 0.0122, 0], ["Sr", "4a", 0, 0.1946, 0.2496], ["Zn", "4a", 0, 0.3747, 0.0809], ["Sb", "4a", 0, 0.1657, 0.7494], ["As", "4a", 0, 0.428, 0.7753]], "relaxed_in": "r²SCAN+rVV10", "starting_structure": "a calculated one, made by putting other elements into a structure from the Materials Project or the Crystallography Open Database and relaxing it with the learned potential PET-OMat"}, "values": {"r²SCAN_gap_without_the_coupling_eV": 0.45, "r²SCAN_gap_with_the_coupling_eV": 0.39, "valence_top_at": "near k = (0.01, 0.02, 0)", "conduction_bottom_at": "near k = (0.49, 0.04, 0)", "valence_spin_splitting_meV": 14, "valence_spin_splitting_coefficient_α_eV_Å": 0.69, "conduction_spin_splitting_meV": 5}, "ground_state": {"method": "r²SCAN+rVV10", "program": "dft", "energy_above_hull_meV_per_atom": 2, "magnetic_order": "none"}, "notes_on_the_results": {"notes": ["Without the coupling, the valence edge at Γ has three levels within 666 meV. With it, the second pair of levels there lies 448 meV lower than the first, and the third 796 meV lower. The closest fit to one threefold level has a split-off energy of 353 meV. That doesn't count as a value, since levels so far apart may be unrelated, and fit by chance.", "Without the coupling, the conduction edge isn't a threefold level that lies clear of the other bands, so it gets no split-off energy.", "Spins at the valence edge: the band's two branches lie 14 meV apart. The edge lies 0.012 Å⁻¹ from Γ, where time reversal makes them meet, and 2.6 meV higher than the band there. Near Γ they part by 2αk, with a linear coefficient α of 0.69 eV Å along [1 0 0] and next to nothing across it. The spins keep mostly to one axis, along [0 1 0]. Their component along it makes up 100% of their squared length, with each direction of k weighted by its splitting squared. Rashba's pattern makes up 44% of the spins' squared length, with the same weights.", "Spins at the conduction edge: the band's two branches lie 4.6 meV apart. The edge lies 0.157 Å⁻¹ from the zone-boundary point k = (0.5, 0.5, 0), where time reversal makes them meet, and 34 meV lower than the band there. That is more than the splitting, so the edge has been moved by something else, and no linear coefficient describes it. Close to that point the band's branches part by 2αk, with α of 0.09 eV Å roughly along [1 0 0] and next to nothing across it, which doesn't count as the edge's.", "The remaining notes are on the crystal's structure and ground state.", "In r²SCAN+rVV10, a gap as narrow as this crystal's is often half the real one, or less."]}, "run_times": {"this_property": ["r²SCAN single point, 2 runs (10 atoms): 15 s (36 k-points) and 22 s (120 k-points) on 4 vCPUs (AMD EPYC).", "r²SCAN single point with band energies (10 atoms, 120 k-points, bands at 102 k-points): 19 s on 16 vCPUs (AMD EPYC).", "r²SCAN single point with band energies, 3 runs (10 atoms, 120 k-points): from 20 s (bands at 11 k-points) to 30 s (bands at 25 k-points) on 4 vCPUs (AMD EPYC), summing to 80 s.", "r²SCAN+SOC single point with band energies (10 atoms, 48 k-points, with a search for the band edges over many further k-points): 68 s on 16 vCPUs (AMD EPYC).", "Together these used 31 vCPU-minutes."]}}